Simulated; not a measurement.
{"formula": "YCoRu2Ga4", "space_group": "R-3m", "property": "Mössbauer parameters", "of": {"nucleus": "99Ru"}, "method": {"name": "r²SCAN", "program": "dft", "known_error": "In our tests its isomer shifts missed 11 measured ones by 0.06 mm/s on average, of a range of 1.9."}, "notes": ["The parameters are for atoms at rest. Velocities are for the γ ray of 89.4 keV. The coupling is eQVzz, for the excited level's tabulated quadrupole moment Q of +231 mb (Stone, IAEA, INDC(NDS)-0833, 2021).", "The hyperfine field rests on the calculated magnetic order, leaves out its orbital and dipolar parts, which can be as large, and isn't given as a value. In our tests on two oxides, with parallel spins, it was 0.9 and 2.9 times the measured one.", "The isomer shift is against Ru metal, from the density at the nucleus by a straight line that is fitted to the measured shifts of 11 sites. Four of those are complex ions, which we calculated in salts of our own choice. We haven't compared this nucleus's calculated couplings with measured ones.", "The gradients are those of the magnetic state, whose order, uneven filling of the orbitals or slight distortion can give a site a gradient or an asymmetry that the structure's symmetry forbids.", "The remaining notes are on the crystal's structure and ground state.", "r²SCAN puts the magnetic metals Cr, Fe and Co too low in energy beside many of their compounds, so one that has been made can seem unstable, most of all where that element is among its competing phases."], "caution": "Some of these results are doubtful; see the notes after them.", "structure": {"cell": {"a": 4.166, "c": 25.15}, "sites": [["Y", "3a", 0, 0, 0], ["Co", "3b", 0, 0, 0.5], ["Ru", "6c", 0, 0, 0.2363], ["Ga", "6c", 0, 0, 0.1338], ["Ga", "6c", 0, 0, 0.4033]], "relaxed_in": "r²SCAN", "starting_structure": "a calculated one from the Alexandria database"}, "values": {"sites": {"Ru": {"isomer_shift_mm_per_s": -0.41, "quadrupole_coupling_mm_per_s": -0.02, "contact_hyperfine_field_T": null}}}, "ground_state": {"method": "r²SCAN", "program": "dft", "energy_above_hull_meV_per_atom": 110, "magnetic_order": "antiferromagnetic"}, "notes_on_the_results": {"notes": ["At Ru, a coarser mesh of k-points changes the quadrupole coupling by 0.01 mm/s.", "So its gradient, in 10²¹ V/m², isn't given as a value: Vzz = −0.196 along c (towards a neighbouring Ga) and η = 0.84.", "At Ru the calculation gives a contact hyperfine field of size 2.7 T.", "By Löwdin's projections, Ru's d orbitals hold 7.56 electrons, and dxy + dx²−y² − (dxz + dyz)/2 − dz² is +0.03, with z along the axis of Vzz. These counts move charge from anions to cations, so they compare only between sites with like neighbours, and to about 0.03 electron. A positive imbalance makes Vzz more positive, but uneven p orbitals, which aren't counted, often outweigh it.", "The remaining notes are on the crystal's structure and ground state.", "Only some starts reach its moments, and DFT often gives such a metal moments that the real one lacks, so this one's may not be real."]}, "run_times": {"this_property": ["r²SCAN single point with electric field gradients, 2 runs (16 atoms, spin-polarised): 34 s (320 k-points) and 85 s (770 k-points) on 16 vCPUs (AMD EPYC).", "r²SCAN single point (16 atoms, 400 k-points, spin-polarised): 80 s on 16 vCPUs (AMD EPYC).", "Together these used 53 vCPU-minutes."]}}